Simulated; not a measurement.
{"formula": "MoRu7", "space_group": "P-6m2", "property": "core-level shift in X-ray photoemission", "of": {"line": "Ru 3d", "reference": "ruthenium, in space group 194"}, "method": {"name": "r²SCAN without spin–orbit coupling, with a core electron lifted to the Fermi level on one atom in a supercell of 48 atoms, and the valence electrons relaxed (ΔSCF). Our own script subtracts the reference crystal's result", "program": "VASP 6.6.1", "known_error": "In our tests on 43 lines of metals it missed the measured shifts by 0.3 eV on average, and Pd's and Pt's in intermetallics were about 0.6 too high."}, "notes": ["The sites of Ru are numbered as the structure lists them, and a value without a site is the mean over its atoms.", "A positive shift is a higher binding energy than the reference's. The initial-state part is from the level's depth in the ground state, and the screening part is positive where the hole is screened less well than in the reference. Satellites, vibrations and surfaces are left out.", "The level's depth is from the crystal's own cell, and the screening part from two runs of the supercell with the same settings, with the hole and without. There the hole's atom is a species of its own, and the others may have softer PAW files.", "The reference was calculated at its measured structure."], "values": {"binding_energy_from_the_fermi_level_eV": 279.81, "binding_energy_shift_eV": -0.19, "initial_state_part_eV": -0.23, "screening_part_eV": 0.04, "binding_energy_from_the_fermi_level_by_site_eV": {"Ru1": 279.99, "Ru2": 279.79, "Ru3": 279.77}, "binding_energy_shift_by_site_eV": {"Ru1": -0.01, "Ru2": -0.21, "Ru3": -0.23}, "initial_state_part_by_site_eV": {"Ru1": -0.05, "Ru2": -0.25, "Ru3": -0.28}, "screening_part_by_site_eV": {"Ru1": 0.03, "Ru2": 0.04, "Ru3": 0.05}, "counted_from": "the Fermi level", "reference_counted_from": "the Fermi level"}, "structure": {"cell": {"a": 5.436, "c": 4.293}, "sites": [["Mo", "1a", 0, 0, 0], ["Ru", "1d", "1/3", "2/3", 0.5], ["Ru", "3j", 0.497, 0.503, 0], ["Ru", "3k", 0.8311, 0.1689, 0.5]], "relaxed_in": "r²SCAN", "starting_structure": "an ordered model of a disordered alloy, made by putting other elements into a structure from the Materials Project or the Crystallography Open Database and relaxing it with the learned potential PET-OMat"}, "ground_state": {"method": "r²SCAN", "program": "our DFT code", "energy_above_hull_meV_per_atom": 0, "magnetic_order": "none"}, "repeats": [{"of": "a core-hole calculation", "report": ["Binding energies of Ru 3d5/2 by our DFT code in r²SCAN, with a hole in the same supercell and on the same scale: Ru1 279.98, Ru2 279.80, Ru3 279.78 eV. Their zero is corrected by VASP's finer mesh of k-points, so this doesn't check where that lies. Less VASP's initial-state estimate, they leave a mean screening shift of +0.05 eV. Whether the crystal is treated as a metal is taken from VASP.", "The second screening shift is our DFT code's whole shift less VASP's initial-state estimate, so it includes any difference between the codes' ground-state levels."], "run_times": {"this_calculation": ["Our DFT code, r²SCAN ΔSCF core-level binding energy from a ground state and a core-hole run, 4 runs (4×4×4 k-mesh): from 99 s (36 atoms) to 5.6 min (48 atoms) on 16 vCPUs (AMD EPYC), summing to 13 min."]}}], "run_times": {"this_property": ["Its runs, timed or not, include those on its reference."]}}